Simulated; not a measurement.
{"formula": "MgRh2Bi4", "space_group": "R-3m", "property": "orbital make-up of the electronic states", "method": {"name": "r²SCAN+rVV10, with Löwdin's projections of the states", "program": "our DFT code", "known_error": "In our tests on 61 crystals, our DFT code and VASP agreed within 0.05 eV on a centre and 1 point on a share nine times in ten, but another choice of orbitals often changes a share by 10 to 60% of itself, and typically moves a centre by 0.1 eV, or by 0.3 for an early metal's d and 0.7 for a metal's p."}, "notes": ["Our DFT code projects the states on free atoms' orbitals, made orthogonal by Löwdin's method, and our own script averages over energy, so counts and shares are approximate.", "A shell's centre is the mean energy of the middle 80% of its filled states, over all its element's atoms, and its marks are the means around their 10% and 90% points. Its count includes its share of the bonds, so a formally empty shell has one too.", "Energies are from the Fermi level, and states are counted down to −12 eV, or −17 for Bi 6s and Bi 6p. A shell may have gaps between its marks, so its centre is a mean and needn't be a level. Weight in a distant band can pull a mark far out, and the centre too.", "Densities of states are of both spins, and are converged to about 5%, except beside narrow peaks and in dips. Those at the Fermi level are averaged over about 0.1 eV, so beside a steep edge they take in its tail.", "The rest of the states lies in shells that aren't named, such as most elements' outer s, or in no orbital, as between the atoms. Most metals' empty p shells aren't projected on, so their neighbours' counts and shares take in part of that weight.", "These states are calculated without spin–orbit coupling, which would split Bi 6p."], "values": {"filled_shells": {"Rh 4d": {"electrons_per_atom": 8.5, "centre_eV": -2.21, "lower_mark_eV": -4.0, "upper_mark_eV": -0.9}, "Bi 6s": {"electrons_per_atom": 1.8, "centre_eV": -10.98, "lower_mark_eV": -12.4, "upper_mark_eV": -5.8}, "Bi 6p": {"electrons_per_atom": 3.3, "centre_eV": -3.05, "lower_mark_eV": -5.9, "upper_mark_eV": -0.6}}, "states_at_the_fermi_level_per_eV_per_atom": 0.45, "mean_states_per_eV_per_atom_in_ranges_from_the_fermi_level": {"−1.5 to 0 eV": 0.75, "−0.3 to 0 eV": 0.54, "0 to 0.3 eV": 0.41, "0 to 1.5 eV": 0.36}, "shares_at_the_fermi_level_percent": {"Bi 6p": 54, "Rh 4d": 34, "Bi 6s": 6, "the rest": 6}, "states_at_the_fermi_level_per_eV_per_atom_of_its_element": {"Rh 4d": 0.53, "Bi 6s": 0.046, "Bi 6p": 0.42}}, "structure": {"cell": {"a": 4.509, "c": 28.694}, "sites": [["Mg", "3a", 0, 0, 0], ["Rh", "6c", 0, 0, 0.0948], ["Bi", "6c", 0, 0, 0.2028], ["Bi", "6c", 0, 0, 0.3883]], "relaxed_in": "r²SCAN+rVV10", "starting_structure": "a calculated one from the Alexandria database"}, "ground_state": {"method": "r²SCAN+rVV10", "program": "our DFT code", "energy_above_hull_meV_per_atom": 54, "magnetic_order": "none"}, "notes_on_the_results": {"notes": ["Within 1.5 eV of the Fermi level the density of states, per eV and atom and averaged over about 0.1 eV, is highest (0.96) at −1.30 eV. Within 1.5 eV of the Fermi level it is lowest (0.22) at +0.55 eV."]}, "run_times": {"this_property": ["Our DFT code, r²SCAN+rVV10 single point with density of states (7 atoms, 9×9×9 k-mesh, 17×17×17 k-mesh for the density of states): 35 s on 16 vCPUs (AMD EPYC)."]}}